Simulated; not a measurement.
{"property": "core-level binding energies and their shifts (XPS)", "surface": "bare NiAl(110)", "species": "GaMe3 (trimethylgallium), after a reaction on the surface. It is split into C2H6Ga (bonded to the surface's Ni) and CH3 (bonded to the surface's Al and Ni). Within the adsorbate 1 Ga–C bond opened.", "structure_from": "r²SCAN+rVV10 in our DFT code relaxed it, after a search with a learned potential. That search was for the whole adsorbate and met this product on the way, so other products may lie lower, and the barrier to it wasn't calculated. In that functional it lies at -1.40 eV from the clean slab and the free adsorbate.", "series": ["Core levels of the products of the adsorption of compounds of Ga on bare NiAl(110), changing the ligands", "Core levels of the products of the adsorption of the compounds MMe3 on bare NiAl(110), changing the central atom M", "Core levels of the products of the adsorption of GaMe3 on bare silicides and aluminides, changing the compound"], "slab": "The slab was cut from the bulk crystal, with 4 atomic layers. The lowest 2 are held at the bulk's places. Here its cell has 32 Ni, 32 Al, Ga, 3 C and 9 H in all, on 0.92 nm², which makes 1.08 of the added species per nm².", "definition": "A binding energy is the energy that takes one electron out of that atom's core shell, with the other electrons relaxed and the nuclei held, as in the main line of an X-ray photoelectron spectrum (XPS). It counts from the Fermi level. For a shift from a gas, the clean face's work function is added. A shift is this line less the other, so that a positive one is a higher binding energy. Its initial-state part is the change in the depth of the shell's Kohn–Sham level without a hole, and its final-state part is the rest, which is negative where the hole is better screened. Satellites, multiplets and vibrations are left out.", "method": "Plane-wave PAW DFT in VASP 6.6.1, in r²SCAN, RPBE and PBEsol, all on that one structure, with a cutoff of 450 eV, real-space projectors, Gaussian smearing of 0.15 eV, a Γ-centred 3×3 mesh, and the Coulomb kernel cut off across the vacuum. The PAW files are Ni, Al_GW, Ga_d, C and H. Each energy is the difference of two self-consistent total energies, with and without the hole (ΔSCF). The hole is spherical and has no spin, and the rest of the core is frozen. The runs have no spin. The electron goes to the Fermi level. Our own classical correction, for a charge and its mirror image with the calculated dipole, takes out the repulsion of the hole's periodic images. Charges are Bader's, from critic2, and count the hole's own. They're only a rough guide to a shift, since a hole makes its atom's basin swell, and the border between two atoms of one element moves easily. So a species' gain of Bader electrons overstates what the hole draws from the slab, most of all where its atom is bonded to the surface. A bond here is a distance within about 0.4 Å of the sum of two covalent radii.", "scale": "The calculation gives only differences, so each functional is made to match one measured line of each element, which no shift depends on: Ga 2p3/2 at 1116.4 eV from the Fermi level in gallium (as given by the X-Ray Data Booklet); C 1s at 290.84 eV in CH4 gas (as given by Wang and Chong, 2025); Ni 2p3/2 at 852.8 eV from the Fermi level in NiAl (as given by Hsu et al., 1988); Al 2p3/2 at 72.7 eV from the Fermi level in aluminium (as given by Preobrajenski et al., 2021).", "known_errors": "Our lab check was on faces of metals, clean and with atoms or small molecules. r²SCAN missed 19 measured shifts of the substrate's own top atoms by 0.07 eV on average, or 20% of their mean size (RPBE by 0.06 eV and PBEsol by 0.06 eV), and by 0.1 at most, and had the right sign in 15 of the 15 of 0.2 eV or more. It missed 34 binding energies by 0.20 eV on average, or 0.05% (RPBE by 0.26 eV and PBEsol by 0.27 eV), and by 0.7 at most. In a change of those from one species or surface to another it missed by 0.29 eV, or 23% of the changes' mean size. That met our own marks. It had no case like this one, with such a species on this sort of substrate, so these values' errors may be larger. The scale of Ga and Al is set in a metallic crystal, and carries over to other materials less well. On such scales r²SCAN's binding energies of gases were off from measurements by -0.1 to +0.1 eV for Sn, -1.2 to -0.3 eV for Ti, -1.1 to -0.3 eV for Cr, +0.3 to +0.4 eV for Fe and +0.2 to +0.9 eV for Co (at most 0.3%), and no other element was tested. A distance between such a line and another element's has that error too, and shifts between like compounds should be surer. On the molecules by which we chose the PAW files, r²SCAN's shifts differed on average from those of all-electron PySCF, whose whole core relaxes, by 0.04 eV for Ga (2%; 4 molecules; 0.29 eV in the final-state part alone), 0.05 eV for C (1%; 10 molecules; 0.03 eV in the final-state part alone), 0.08 eV for Ni (8%; 3 molecules; 0.23 eV in the final-state part alone) and 0.15 eV for Al (6%; 6 molecules; 0.09 eV in the final-state part alone). In tests on Al, Cu or Ru, a line moved by 0.02 eV on average and 0.07 at most with the holes twice as far apart, at the same coverage (6 holes, in PBEsol); by 0.01 eV on average and 0.02 at most with a finer k-mesh (6 holes, in PBEsol); by 0.04 eV on average and 0.14 at most with a cutoff of 600 eV and exact projectors (6 holes, in r²SCAN). At the top of a tall species the holes' distance moved one by 0.11 eV. No thicker slab of a metal was tested. No shift of a surface species from a free molecule was checked against measurements, and such a one also has the error of the face's vacuum level. The lines are for this coverage, and include the field of the species in the other cells. In three PBEsol tests outside metals, a quarter of the coverage moved a line by 0.14 to 0.37 eV, or 14 to 27% of the species' change to the vacuum level. A line also depends on its structure: bonds 0.02 Å shorter moved one molecule's Hf 4f by 0.22 eV.", "substrate": {"about": "Its own lines are of a hole in a supercell of 128 atoms of the bulk crystal, at the slab's calculated lattice. The scales' crystals have lattices of their own, so even a pure metal's line can differ a little from the one that sets its scale.", "binding_energy_eV": {"Ni 2p3/2": {"r²SCAN": 852.87, "RPBE": 852.87, "PBEsol": 852.87}, "Al 2p3/2": {"r²SCAN": 72.42, "RPBE": 72.48, "PBEsol": 72.46}}, "clean_face's_work_function_eV": {"r²SCAN": 4.83, "RPBE": 4.62, "PBEsol": 4.81}, "work_function_with_the_species_in_r²SCAN_eV": 4.33}, "lines": [{"line": "Ga 2p3/2", "atom": "Ga1", "which_is": "Ga in C2H6Ga, bonded to 2 C, and to 2 Ni of the surface", "atoms_like_it_with_itself": 1, "bond_lengths_ang": {"C": [2.0, 2.0], "surface Ni": [2.51, 2.54]}, "height_over_the_clean_face's_outermost_heavy_atom_ang": 2.0, "binding_energy_eV": {"r²SCAN": 1116.15, "RPBE": 1116.15, "PBEsol": 1116.14}, "shifts": [{"from": "free GaMe3's Ga bonded to 3 C", "eV": {"r²SCAN": -2.19, "RPBE": -2.24, "PBEsol": -2.12}, "initial-state_part_in_r²SCAN_eV": 0.93, "final-state_part_in_r²SCAN_eV": -3.12}], "in_r²SCAN": {"bader_charge_without_and_with_the_hole_e": [0.78, 0.69], "species'_gain_of_bader_electrons_with_the_hole": 1.0, "correction_for_the_hole's_images_already_included_eV": -0.01}}, {"line": "C 1s", "atom": "C2", "which_is": "C in CH3, bonded to 3 H, and to Al and 2 Ni of the surface", "atoms_like_it_with_itself": 1, "bond_lengths_ang": {"H": [1.1, 1.1, 1.11], "surface Al": [2.16], "surface Ni": [2.24, 2.25]}, "height_over_the_clean_face's_outermost_heavy_atom_ang": 1.6, "binding_energy_eV": {"r²SCAN": 284.05, "RPBE": 284.11, "PBEsol": 284.18}, "shifts": [{"from": "free GaMe3's C bonded to 3 H and Ga", "eV": {"r²SCAN": -0.7, "RPBE": -0.83, "PBEsol": -0.68}, "initial-state_part_in_r²SCAN_eV": 2.27, "final-state_part_in_r²SCAN_eV": -2.97}], "in_r²SCAN": {"bader_charge_without_and_with_the_hole_e": [-0.71, -1.34], "species'_gain_of_bader_electrons_with_the_hole": 0.57, "correction_for_the_hole's_images_already_included_eV": -0.01}}, {"line": "C 1s", "atom": "C3", "which_is": "C in C2H6Ga, bonded to 3 H and Ga", "atoms_like_it_with_itself": 2, "bond_lengths_ang": {"H": [1.09, 1.09, 1.09], "Ga": [2.0]}, "height_over_the_clean_face's_outermost_heavy_atom_ang": 3.1, "binding_energy_eV": {"r²SCAN": 283.26, "RPBE": 283.35, "PBEsol": 283.39}, "shifts": [{"from": "free GaMe3's C bonded to 3 H and Ga", "eV": {"r²SCAN": -1.49, "RPBE": -1.59, "PBEsol": -1.47}, "initial-state_part_in_r²SCAN_eV": 0.82, "final-state_part_in_r²SCAN_eV": -2.31}], "in_r²SCAN": {"bader_charge_without_and_with_the_hole_e": [-0.35, -1.2], "species'_gain_of_bader_electrons_with_the_hole": 0.6, "correction_for_the_hole's_images_already_included_eV": -0.1}}, {"line": "Ni 2p3/2", "atom": "Ni4", "which_is": "surface Ni bonded to 6 Al and 4 Ni, and to Ga of the species", "atoms_like_it_with_itself": 2, "bond_lengths_ang": {"Al": [2.39, 2.43, 2.44, 2.45, 2.49, 2.5], "Ni": [2.74, 2.81, 2.81, 2.93], "species Ga": [2.54]}, "height_over_the_clean_face's_outermost_heavy_atom_ang": -0.2, "binding_energy_eV": {"r²SCAN": 852.85, "RPBE": 852.83, "PBEsol": 852.81}, "shifts": [{"from": "the substrate's own line", "eV": {"r²SCAN": -0.03, "RPBE": -0.05, "PBEsol": -0.06}, "initial-state_part_in_r²SCAN_eV": -0.08, "final-state_part_in_r²SCAN_eV": 0.05}], "in_r²SCAN": {"bader_charge_without_and_with_the_hole_e": [-1.78, -0.96], "correction_for_the_hole's_images_already_included_eV": 0.0}}, {"line": "Al 2p3/2", "atom": "Al5", "which_is": "surface Al bonded to 6 Ni and 4 Al, and to C of the species", "atoms_like_it_with_itself": 1, "bond_lengths_ang": {"Ni": [2.44, 2.45, 2.5, 2.51, 2.51, 2.52], "Al": [2.85, 2.88, 2.89, 2.97], "species C": [2.16]}, "height_over_the_clean_face's_outermost_heavy_atom_ang": 0.0, "binding_energy_eV": {"r²SCAN": 72.68, "RPBE": 72.72, "PBEsol": 72.71}, "shifts": [{"from": "the substrate's own line", "eV": {"r²SCAN": 0.25, "RPBE": 0.24, "PBEsol": 0.25}, "initial-state_part_in_r²SCAN_eV": 0.33, "final-state_part_in_r²SCAN_eV": -0.08}], "in_r²SCAN": {"bader_charge_without_and_with_the_hole_e": [1.78, 0.3], "correction_for_the_hole's_images_already_included_eV": 0.0}}, {"line": "Ni 2p3/2", "atom": "Ni6", "which_is": "surface Ni bonded to 6 Al and 4 Ni, and to C of the species", "atoms_like_it_with_itself": 2, "bond_lengths_ang": {"Al": [2.42, 2.46, 2.5, 2.51, 2.51, 2.52], "Ni": [2.7, 2.83, 2.85, 2.96], "species C": [2.24]}, "height_over_the_clean_face's_outermost_heavy_atom_ang": -0.1, "binding_energy_eV": {"r²SCAN": 852.6, "RPBE": 852.59, "PBEsol": 852.6}, "shifts": [{"from": "the substrate's own line", "eV": {"r²SCAN": -0.28, "RPBE": -0.28, "PBEsol": -0.27}, "initial-state_part_in_r²SCAN_eV": -0.2, "final-state_part_in_r²SCAN_eV": -0.08}], "in_r²SCAN": {"bader_charge_without_and_with_the_hole_e": [-1.3, -0.53], "correction_for_the_hole's_images_already_included_eV": 0.0}}], "agreement_of_the_functionals": {"shifts_whose_sign_they_agree_on": 5, "shifts_whose_sign_they_disagree_on": 0, "other_shifts_within_0.1_eV_of_zero_in_one_or_more": 1, "their_mean_span": "0.07 eV, or 9% of the shifts' mean size"}, "clean_face's_top_atoms'_binding_energies_in_r²SCAN_eV": ["Al bonded to 6 Ni and 4 Al, 0.0 Å deep: 72.25", "Ni bonded to 6 Al and 4 Ni, 0.2 Å deep: 852.50", "Al bonded to 8 Ni and 6 Al, 2.1 Å deep: 72.27", "Ni bonded to 8 Al and 6 Ni, 2.1 Å deep: 852.83"], "structure": {"about": "In Å, with z along the outward normal. The atoms with lines are numbered, and the rest of the species and the slab's nearest atoms follow.", "cell_ang": [[11.43, 0.0, 0.0], [-5.715, 8.082, 0.0], [0.0, 0.0, 21.0]], "atoms": ["Ga1 0.00 0.00 0.00", "C2 2.83 -3.40 -0.38", "C3 -0.12 1.60 1.19", "Ni4 -1.40 0.00 -2.12", "Al5 2.82 -1.93 -1.96", "Ni6 1.48 -4.04 -2.05", "C 0.04 -1.60 1.20", "H 0.93 -1.53 1.82", "H 0.00 -2.58 0.72", "H -0.84 -1.51 1.85", "H 0.07 2.57 0.74", "H 0.60 1.45 2.00", "H -1.13 1.61 1.62", "H 1.96 -3.96 -0.01", "H 3.73 -3.95 -0.04", "H 2.83 -2.46 0.20", "Ni 4.19 -4.03 -2.05", "Al -0.03 0.01 -4.08", "Al 2.83 -4.03 -4.06", "Al -2.87 1.93 -2.02", "Al -2.88 0.00 -4.05", "Ni 4.28 0.02 -2.14", "Ni 1.34 0.02 -2.12", "Al -0.05 -2.04 -2.01", "Al -0.01 -4.04 -4.01", "Al -2.87 -2.00 -1.94", "Al -0.02 2.08 -1.98", "Ni 1.41 -2.00 -4.04", "Al -0.03 -6.04 -1.95", "Ni 4.24 -2.01 -4.04", "Ni -1.45 -2.01 -4.07", "Ni -1.45 2.04 -4.05", "Ni 1.41 -6.04 -4.05", "Al 2.83 0.03 -4.04", "Al 5.71 -2.00 -1.98", "Ni -4.33 0.00 -2.13", "Ni -1.48 -4.04 -2.14", "Ni 1.42 4.06 -2.14"]}, "run_times": ["the ground state of a slab in VASP, in PBEsol and then RPBE and then r²SCAN (77 atoms): 1,025 s on 16 vCPUs (AMD EPYC).", "a core hole of a slab in VASP, in PBEsol and then RPBE and then r²SCAN, 6 runs (77 atoms): 828 to 1,469 s each on 16 vCPUs (AMD EPYC, Intel Xeon)."]}